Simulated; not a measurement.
{"formula": "Cu3AlSe4", "space_group": "I-42m", "property": "surface energy and work function", "of": {"face": "(1 0 1)", "termination": "half a plane of Cu, with Se at 0.60 Å, Cu at 1.23 Å, Se at 1.84 Å and Al at 2.46 Å beneath it as cut"}, "method": {"name": "r²SCAN on a slab", "program": "dft", "known_error": "In our r²SCAN tests, work functions were 0.2 eV too low on average and up to 0.7 (37 faces of 16 crystals), and five elements' mean surface energies within 21% of measurement; compounds' are untested."}, "notes": ["The surface stress is rough: in our test on one face of a metal, it went from 0.8 to 1.9 N/m with the mesh and the thickness.", "The cut leaves half of one plane on each side, and a face that ends in a whole plane can have very different values.", "The cut breaks 11.7 Cu–Se (2.38 Å) bonds per nm², for the two new faces together.", "The slab is bare and stoichiometric. A learned potential (PET-OMat) chose its cut and starting positions, from which r²SCAN relaxed it. A reconstruction may have been missed, and no other thickness was tried."], "caution": "Some of these results are doubtful; see the notes after them.", "structure": {"cell": {"a": 5.489, "c": 11.127}, "sites": [["Cu", "2a", 0, 0, 0], ["Cu", "4d", 0, 0.5, 0.25], ["Al", "2b", 0, 0, 0.5], ["Se", "8i", 0.2482, 0.2482, 0.1256]], "relaxed_in": "r²SCAN", "starting_structure": "a calculated one from the Alexandria database", "slab": {"atoms": 48, "thickness_A": 14.8, "surface_cell": {"a": 5.49, "b": 12.41, "gamma": 90.0}}}, "values": {"surface_energy_J_per_m2": 0.55, "work_function_eV": 5.78, "tensile_surface_stress_averaged_over_directions_N_per_m": 0.2, "outer_atoms_move_out_from_slab_middle_A": {"Cu": -2.26}}, "ground_state": {"method": "r²SCAN", "program": "dft", "energy_above_hull_meV_per_atom": 3, "magnetic_order": "none"}, "notes_on_the_results": {"notes": ["Relaxing forms new Cu–Cu bonds of 2.55 Å.", "It moves Cu atoms by up to 2.5 Å, so the values are of a face that has rearranged, and may no longer end as it was cut.", "Another cut of this face gives 0.55 J/m², as the mean of its two sides."]}, "run_times": {"this_property": ["The learned potential PET-OMat, first guess at the structure, which DFT may not use (8 atoms): 9 s on 4 vCPUs (Intel Xeon).", "The learned potential PET-OMat, screening and relaxations of candidate slabs, 3 runs (at most 112 atoms): from 31 s (1 face) to 3.4 min (13 faces) on 16 vCPUs (Intel Xeon), summing to 4.7 min.", "r²SCAN relaxation in a fixed cell, 2 runs (cell with vacuum, 4 steps): 2.0 min (24 atoms, 49 k-points) and 2.1 min (32 atoms, 30 k-points) on 4 vCPUs (Intel Xeon).", "r²SCAN single point, 4 runs: from 68 s (8 atoms, 1,176 k-points) to 6.5 min (32 atoms, 56 k-points, cell with vacuum) on 4 vCPUs, summing to 11 min.", "r²SCAN relaxation in a fixed cell, 2 runs (cell with vacuum): 54 s (24 atoms, 42 k-points, 5 steps) and 2.5 min (48 atoms, 21 k-points, 10 steps) on 16 vCPUs (AMD EPYC).", "r²SCAN single point, 3 runs: from 42 s (16 atoms, 700 k-points) to 1.9 min (48 atoms, 50 k-points, cell with vacuum) on 16 vCPUs, summing to 4.4 min.", "r²SCAN single point (8 atoms, 1,120 k-points): 3.1 min on 4 vCPUs (Intel Xeon).", "Together these used 4.6 vCPU-hours.", "These runs were for 4 cuts of its faces together."]}}